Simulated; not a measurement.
{"formula": "BaSnGe3O9", "space_group": "P-6c2", "property": "point defect", "of": {"defect": "Ge vacancy"}, "method": {"name": "r²SCAN supercell at one k-point, searched from several starting structures in PBEsol, corrected for its size, and set against HSE06's band edges", "program": "VASP 6.6.1, with our DFT code for the band edges and the permittivity, and pydefect 0.10.1 for the correction"}, "notes": ["Charges from +4 to −4 were calculated, in a supercell of 84 atoms whose images lie 10.3 Å apart. There, at one mean-value k-point, away from Γ, VASP relaxed 44 defect structures with PBEsol, and then, with r²SCAN, the best at each charge that the defect held. A relaxation stops, often at its first step in the second functional, once it is predicted to gain under 4 meV more in the first or 8 meV in the second, and that gain is counted. One that runs out of steps may have up to 50 meV left. The size correction (after Kumagai and Oba) uses a static permittivity of 8.0 to 10.5 by axis.", "Only the nearest neighbours are listed, so longer bonds may be left out.", "The remaining notes are on the crystal's structure and ground state.", "The gap in r²SCAN is typically 20 to 30% too narrow, by our tests."], "caution": "Some of these results are doubtful; see the notes after them.", "structure": {"cell": {"a": 6.927, "c": 10.302}, "sites": [["Ba", "2a", 0, 0, 0], ["Sn", "2c", "1/3", "2/3", 0], ["Ge", "6k", 0.4453, 0.0389, 0.25], ["O", "6k", 0.3979, 0.268, 0.25], ["O", "12l", 0.0989, 0.4092, 0.1091]], "relaxed_in": "r²SCAN", "starting_structure": "a measured one from the Crystallography Open Database"}, "values": {"stable_charges": null, "transition_levels": null, "formation_energy_with_fermi_level_at_valence_band_top_eV": null, "formation_energy_with_fermi_level_in_mid_gap_eV": null}, "ground_state": {"method": "r²SCAN", "program": "our DFT code", "energy_above_hull_meV_per_atom": 7, "magnetic_order": "none"}, "notes_on_the_results": {"notes": ["The band edges are HSE06's, by our DFT code, 4.9 eV apart. Aligned by the mean electrostatic potential, HSE06's valence-band top lies 0.84 eV below r²SCAN's, and its conduction-band bottom 0.32 eV above r²SCAN's, whose gap is 3.72 eV with the supercell's settings. These values leave out spin–orbit coupling, which hardly changes the ground state's gap. Unless it is said below, a deep level stays put while those edges move, so its depth changes by that edge's shift.", "The defect's levels aren't settled, since at a charge of +3 a run didn't finish or didn't settle, and at a charge of +2, +1, 0, −3 and −4 the whole cell rearranged. Started from the same rearrangement, the perfect supercell falls by 0.43 eV in PBEsol, so at the search's rough settings the crystal itself isn't stable.", "The study goes on without counting those runs of the defect, so none of the numbers below is settled. That leaves no calculated state at a charge of +3, +1, −3 and −4, though one there may be stable. It may lie far lower, so any formation energy below may be far too high, and any charge beyond those that were calculated is a guess. Started from the distortion around one of the defect's states, the perfect supercell falls by 0.40 eV in PBEsol, and each state's energy may hold a gain of that kind. As the Fermi level rises through the gap, the defect's charge goes from +2 to 0, then −1, then −2. (+2/0) isn't settled: at a charge of +1, a state that holds its electron may be missing. Whatever that state's energy, the charges +2 and 0 cross 1.33 eV above the valence-band top and 3.54 eV below the conduction-band bottom. The charge of 0 may not be stable at all, since the state at a charge of +1 may lie lower. (0/−1) lies 2.66 eV above the valence-band top and 2.22 eV below the conduction-band bottom. (−1/−2) lies 2.97 eV above the valence-band top and 1.91 eV below the conduction-band bottom.", "At a charge of −2, one O atom nearby moves 1.8 Å, and then has 1 O at 1.47 Å, while 2 other O atoms move 1.0 to 1.1 Å away from the site. At a charge of −1, with one unpaired electron and 90% of the atoms' spin on two O, one O atom nearby moves 1.7 Å, and then has 1 O at 1.34 Å, while 2 other O atoms move 1.0 to 1.1 Å away from the site. At a charge of 0, one O atom nearby moves 2.1 Å, into the empty site, and then has 2 O at 1.42 to 1.47 Å. At a charge of +2, one O atom nearby moves 1.9 Å, into the empty site, and then has 2 O at 1.37 Å.", "Formation energy, not settled: 5.72 eV with the Fermi level in mid-gap (3.05 eV at the valence-band top and 1.59 eV at the conduction-band bottom), under the conditions of growth that favour the defect most, with a chemical potential, counted from the element at 0 K, of −3.42 eV for Ge, in equilibrium with O₂ gas at 1000 K and 1 bar, solid BaGe₄O₉ from the Materials Project and solid BaGeO₃ from OQMD. Under the conditions that favour it least, it costs 3.41 eV more. These energies put the crystal 7 meV per atom above its competing phases of other formulas, which is within the functional's error, so it is taken as level with them, which narrows the chemical potentials' range or fixes them.", "At a charge of −1 the defect can capture a hole from the valence-band top, which frees 2.66 eV. Its luminescence isn't settled, since its levels aren't, so these numbers are only for information. The atoms then rearrange, by 20.3 amu^½ Å in mass-weighted distance, and give 2.00 eV to phonons, so the emission peaks at 0.66 eV. Of that relaxation, 0.33 eV is the correction for the cell's size, mostly for the ions' polarisation beyond it. The motion and its forces are only those within the cell. An atom moves by 1.5 Å or more, so that distance is too long if a like site lies nearer. By the forces that set off that motion, the phonons' mean energy is 25 meV, and so the Huang–Rhys factor is 81. That makes the band 0.52 eV wide at half its height in the cold, and 0.78 eV at 300 K. The two states' parabolas cross 0.05 eV up, which is the classical barrier to capture without light. Any error in HSE06's gap passes into these energies.", "At a charge of +4, +2, +1, 0, −2, −3 and −4 at least one starting structure didn't settle, or rearranged the whole cell, and is left out. At a charge of −2 or above, the vacancy's holes can bond the anions around it in many ways. So further starting structures brought those anions together, or moved one towards the empty site. The most promising new structures, if any, were also relaxed in r²SCAN, and count where it finds them clearly lower. A still lower one isn't ruled out.", "These further numbers aren't settled. States at a charge of +2, +1, 0, −3 and −4 aren't counted, since the whole cell rearranged. A state at a charge of +3 isn't counted, since the whole cell rearranged and the atoms hadn't come to rest, and some of the charge is in a band. If they are counted, then by r²SCAN's own states, at +3, +2, +1, 0, −1, −2, −3 and −4, (+2/+1) lies 1.24 eV above the valence-band top, (+1/0) lies 2.02 eV above the valence-band top, (0/−1) lies 1.93 eV below the conduction-band bottom, (−2/−3) lies 1.51 eV below the conduction-band bottom, (−3/−4) lies 0.99 eV below the conduction-band bottom and the uncounted state at a charge of +3 misses being stable by 0.30 eV. A carrier in a wide orbital is counted from its band edge there, and moves with it from r²SCAN to HSE06. The energy of so spread a hole depends on the cell. At its one k-point, the perfect crystal's highest filled level lies 0.04 eV below the valence-band top. When the steps in r²SCAN ran out, the energy had fallen by 1.07 eV. A rearranged cell's energy may include the 0.43 eV that the perfect supercell gains too. The formation energy in mid-gap is then 5.43 eV, under the conditions of growth that favour the defect most."], "on_the_method": {"known_error": "This sort of defect wasn't checked systematically, but donors' levels deeper than 0.1 eV were 0.4 eV from measured ones on average, and anion vacancies' 0.6 eV; formation energies were 0.5 eV off for Schottky and Frenkel pairs, nearly all in halides, and a like calculation of neutral oxygen vacancies was 0.8 eV off."}}, "run_times": {"this_property": ["Our DFT code, r²SCAN single point (28 atoms, 48 k-points): 14 s on 4 vCPUs (Intel Xeon 6975P-C).", "Our DFT code, HSE06 single point with band energies (28 atoms, 18 k-points, bands at 1 k-point): 92 s on 16 vCPUs (AMD EPYC).", "Our DFT code, r²SCAN single point with band energies (28 atoms, 75 k-points, bands at 4 k-points): 27 s on 4 vCPUs (AMD EPYC).", "Our DFT code, r²SCAN DFPT Γ-point phonons, permittivity and Born charges with their ground state (28 atoms, 48 k-points, further k-points of its own for the field's response): 2.0 min on 16 vCPUs (AMD EPYC).", "pydefect, finite-size charge corrections, 38 runs: 2 to 4 s each on 4 vCPUs (AMD EPYC), summing to 1.9 min.", "Its runs, timed or not, include those on the perfect crystal, and any on an element, but not those behind its hull of competing phases."]}}